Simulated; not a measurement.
{"material": "amorphous Ti₀.₉Nb₀.₁O₂.₀₅ on GaN", "family": "amorphous insulators on GaN and silicon carbide", "design": {"channel": "GaN", "host": "Ti", "guest": "Nb", "share": 0.1, "nitrogen": 0}, "what": "one periodic stack of amorphous Ti₀.₉Nb₀.₁O₂.₀₅ and GaN(0001), with two interfaces", "formula": "Ga120Nb4Ti32H18N120O83", "method": "Quenched from the melt with the learned potential PET-MAD, and partly relaxed in r²SCAN with the channel's inner planes held. The barriers use this stack's line-up, HSE06 edges for the channel, and dielectric-dependent PBE0 edges for the vibrating glass. The channel is two mirrored halves, whose backs are capped with hydrogen and face each other across a gap.", "check_against_measurements": {"summary": "Barriers for holes were compared with 18 photoemission values from three groups, mostly of simple oxides on GaN. A change of insulator within one group's values was 0.63 eV off, against 1.03 eV for predicting no change, but among the metal oxides alone it was hardly better than predicting no change. Barriers for electrons failed the same check (1.6 eV off, no better than no change), and oxynitrides, the interface's own dipole and the other properties are unchecked.", "properties": {"barrier for holes": {"bar": "missed, with an error in a change of 0.63 eV, where 0.5 was allowed and predicting no change gives 1.03", "least_change_taken_as_resolved": "0.65 eV"}}, "failed": {"barrier for electrons": "an error in a change of 1.63 eV, against a bar of 0.50 and 1.60 for predicting no change"}}, "known_limit": "Against 12 measured cases on GaN and SiC, ten of this method's conduction edges were within about 0.8 eV, as often high as low. MgO's was about 3 eV too low, and that of an oxide of Al and Ti 1.5 eV too high. So a change in the barrier for electrons between insulators was no better than predicting none.", "caveats": ["By our own rule, a cell is partly crystallised if its cations' strongest Bragg peak is over half a perfect crystal's. Glassy ones have 0.15 to 0.4 of it, and some lie between.", "The hybrid's gaps of these glasses can miss those of real films by about 2 eV either way. Silica's is 9.9 eV against a measured 8.9 (Afanas'ev and Stesmans, 2000), and MgO's barriers on GaN are 2.3 eV for holes and 0.1 for electrons, against a measured 1.2 and 2.8 (Supardan and colleagues, 2019)."], "against_photoemission": "This very pair wasn't compared. In the check's TiO₂ on GaN, the insulator's conduction edge over the channel's valence edge is 0.53 eV above one group's measured value, and the barrier for holes is 0.34 eV above one group's measured value. This design may miss by another amount.", "quench_ps": 13.8, "partly_crystallised": false, "strongest_bragg_peak_of_the_cations": 0.323, "barriers_ev": {"electrons": 0.377, "holes": 1.123}, "r2scan_gap_at_one_k_point_ev": 2.197, "largest_force_left_ev_angstrom": 0.075, "structure_from_learned_potential": {"lattice_angstrom": [[9.567, 5.524, 0.0], [-9.567, 5.524, 0.0], [0.0, 0.0, 46.092]], "sites_fractional": [["Ga", 0.9937, 0.5002, 0.6101], ["Ga", 0.1586, 0.8318, 0.6088], ["Ga", 0.9983, 0.0059, 0.6081], ["Ga", 0.168, 0.3355, 0.6087], ["Ga", 0.3332, 0.6709, 0.6092], ["Ga", 0.3327, 0.1728, 0.6084], ["Ga", 0.4991, 0.5038, 0.6101], ["Ga", 0.664, 0.8343, 0.607], ["Ga", 0.5017, 0.0019, 0.6095], ["Ga", 0.6641, 0.3343, 0.6076], ["Ga", 0.8276, 0.6666, 0.6065], ["Ga", 0.8309, 0.1679, 0.6088], ["N", 0.1627, 0.6658, 0.5959], ["N", 0.3303, 0.0003, 0.5969], ["N", 0.1673, 0.1698, 0.5939], ["N", 0.3332, 0.5043, 0.5954], ["N", 0.4975, 0.8362, 0.594], ["N", 0.4999, 0.3389, 0.5944], ["N", 0.6619, 0.6669, 0.5938], ["N", 0.8299, 0.0022, 0.5943], ["N", 0.6653, 0.1669, 0.5941], ["N", 0.831, 0.5005, 0.5939], ["N", 0.9952, 0.8371, 0.5944], ["N", 0.0005, 0.3367, 0.5958], ["Ga", 0.1661, 0.666, 0.553], ["Ga", 0.3333, 0.0, 0.5533], ["Ga", 0.167, 0.1672, 0.5521], ["Ga", 0.3339, 0.5008, 0.5529], ["Ga", 0.4996, 0.8338, 0.5523], ["Ga", 0.5003, 0.3347, 0.5524], ["Ga", 0.6654, 0.6661, 0.552], ["Ga", 0.8329, 0.0004, 0.5523], ["Ga", 0.6665, 0.1662, 0.5523], ["Ga", 0.8333, 0.4997, 0.5521], ["Ga", 0.9995, 0.8342, 0.5522], ["Ga", 0.0003, 0.334, 0.553], ["N", 0.0, 0.5, 0.5385], ["N", 0.1667, 0.8333, 0.5385], ["N", 0.0, 0.0, 0.5385], ["N", 0.1667, 0.3333, 0.5385], ["N", 0.3333, 0.6667, 0.5385], ["N", 0.3333, 0.1667, 0.5385], ["N", 0.5, 0.5, 0.5385], ["N", 0.6667, 0.8333, 0.5385], ["N", 0.5, 0.0, 0.5385], ["N", 0.6667, 0.3333, 0.5385], ["N", 0.8333, 0.6667, 0.5385], ["N", 0.8333, 0.1667, 0.5385], ["Ga", 0.0, 0.5, 0.496], ["Ga", 0.1667, 0.8333, 0.496], ["Ga", 0.0, 0.0, 0.496], ["Ga", 0.1667, 0.3333, 0.496], ["Ga", 0.3333, 0.6667, 0.496], ["Ga", 0.3333, 0.1667, 0.496], ["Ga", 0.5, 0.5, 0.496], ["Ga", 0.6667, 0.8333, 0.496], ["Ga", 0.5, 0.0, 0.496], ["Ga", 0.6667, 0.3333, 0.496], ["Ga", 0.8333, 0.6667, 0.496], ["Ga", 0.8333, 0.1667, 0.496], ["N", 0.1667, 0.6667, 0.4821], ["N", 0.3333, 1.0, 0.4821], ["N", 0.1667, 0.1667, 0.4821], ["N", 0.3333, 0.5, 0.4821], ["N", 0.5, 0.8333, 0.4821], ["N", 0.5, 0.3333, 0.4821], ["N", 0.6667, 0.6667, 0.4821], ["N", 0.8333, 1.0, 0.4821], ["N", 0.6667, 0.1667, 0.4821], ["N", 0.8333, 0.5, 0.4821], ["N", 0.0, 0.8333, 0.4821], ["N", 1.0, 0.3333, 0.4821], ["Ga", 0.1667, 0.6667, 0.4397], ["Ga", 0.3333, 1.0, 0.4397], ["Ga", 0.1667, 0.1667, 0.4397], ["Ga", 0.3333, 0.5, 0.4397], ["Ga", 0.5, 0.8333, 0.4397], ["Ga", 0.5, 0.3333, 0.4397], ["Ga", 0.6667, 0.6667, 0.4397], ["Ga", 0.8333, 1.0, 0.4397], ["Ga", 0.6667, 0.1667, 0.4397], ["Ga", 0.8333, 0.5, 0.4397], ["Ga", 0.0, 0.8333, 0.4397], ["Ga", 1.0, 0.3333, 0.4397], ["N", 0.0, 0.5, 0.4258], ["N", 0.1667, 0.8333, 0.4258], ["N", 0.0, 0.0, 0.4258], ["N", 0.1667, 0.3333, 0.4258], ["N", 0.3333, 0.6667, 0.4258], ["N", 0.3333, 0.1667, 0.4258], ["N", 0.5, 0.5, 0.4258], ["N", 0.6667, 0.8333, 0.4258], ["N", 0.5, 0.0, 0.4258], ["N", 0.6667, 0.3333, 0.4258], ["N", 0.8333, 0.6667, 0.4258], ["N", 0.8333, 0.1667, 0.4258], ["Ga", 0.0, 0.5, 0.3833], ["Ga", 0.1667, 0.8333, 0.3833], ["Ga", 0.0, 0.0, 0.3833], ["Ga", 0.1667, 0.3333, 0.3833], ["Ga", 0.3333, 0.6667, 0.3833], ["Ga", 0.3333, 0.1667, 0.3833], ["Ga", 0.5, 0.5, 0.3833], ["Ga", 0.6667, 0.8333, 0.3833], ["Ga", 0.5, 0.0, 0.3833], ["Ga", 0.6667, 0.3333, 0.3833], ["Ga", 0.8333, 0.6667, 0.3833], ["Ga", 0.8333, 0.1667, 0.3833], ["N", 0.1667, 0.6667, 0.3695], ["N", 0.3333, 1.0, 0.3695], ["N", 0.1667, 0.1667, 0.3695], ["N", 0.3333, 0.5, 0.3695], ["N", 0.5, 0.8333, 0.3695], ["N", 0.5, 0.3333, 0.3695], ["N", 0.6667, 0.6667, 0.3695], ["N", 0.8333, 1.0, 0.3695], ["N", 0.6667, 0.1667, 0.3695], ["N", 0.8333, 0.5, 0.3695], ["N", 0.0, 0.8333, 0.3695], ["N", 1.0, 0.3333, 0.3695], ["H", 0.3333, 1.0, 0.3473], ["H", 0.1667, 0.1667, 0.3473], ["H", 0.3333, 0.5, 0.3473], ["H", 0.5, 0.8333, 0.3473], ["H", 0.6667, 0.6667, 0.3473], ["H", 0.6667, 0.1667, 0.3473], ["H", 0.8333, 0.5, 0.3473], ["H", 0.0, 0.8333, 0.3473], ["H", 1.0, 0.3333, 0.3473], ["Ga", 0.0004, 0.5143, 0.997], ["Ga", 0.1626, 0.8368, 0.001], ["Ga", 0.997, 0.0039, 0.0015], ["Ga", 0.1648, 0.3345, 0.9986], ["Ga", 0.3289, 0.6691, 0.9976], ["Ga", 0.3301, 0.1691, 1.0], ["Ga", 0.4964, 0.5018, 0.9999], ["Ga", 0.6665, 0.8411, 0.9977], ["Ga", 0.4929, 0.9996, 0.0028], ["Ga", 0.6656, 0.3361, 0.0011], ["Ga", 0.8268, 0.6671, 0.002], ["Ga", 0.8276, 0.1705, 0.9996], ["N", 0.167, 0.6723, 0.0139], ["N", 0.3281, 0.003, 0.015], ["N", 0.165, 0.1693, 0.0144], ["N", 0.3304, 0.5032, 0.0127], ["N", 0.4971, 0.8322, 0.0132], ["N", 0.4966, 0.3351, 0.0139], ["N", 0.6617, 0.6723, 0.0133], ["N", 0.8299, 0.0053, 0.0141], ["N", 0.6611, 0.1684, 0.0149], ["N", 0.833, 0.5033, 0.0145], ["N", 0.9945, 0.8346, 0.0143], ["N", 0.9978, 0.3413, 0.0108], ["Ga", 0.167, 0.667, 0.0559], ["Ga", 0.3324, 0.0005, 0.0568], ["Ga", 0.1669, 0.1673, 0.0563], ["Ga", 0.3329, 0.5007, 0.0554], ["Ga", 0.4996, 0.832, 0.0557], ["Ga", 0.4994, 0.3333, 0.0562], ["Ga", 0.6657, 0.6679, 0.056], ["Ga", 0.8322, 0.0003, 0.0562], ["Ga", 0.6664, 0.1671, 0.0567], ["Ga", 0.8343, 0.5004, 0.0564], ["Ga", 0.9996, 0.8336, 0.0566], ["Ga", 0.0, 0.335, 0.0549], ["N", 0.0, 0.5, 0.0702], ["N", 0.1667, 0.8333, 0.0702], ["N", 0.0, 0.0, 0.0702], ["N", 0.1667, 0.3333, 0.0702], ["N", 0.3333, 0.6667, 0.0702], ["N", 0.3333, 0.1667, 0.0702], ["N", 0.5, 0.5, 0.0702], ["N", 0.6667, 0.8333, 0.0702], ["N", 0.5, 0.0, 0.0702], ["N", 0.6667, 0.3333, 0.0702], ["N", 0.8333, 0.6667, 0.0702], ["N", 0.8333, 0.1667, 0.0702], ["Ga", 0.0, 0.5, 0.1127], ["Ga", 0.1667, 0.8333, 0.1127], ["Ga", 0.0, 0.0, 0.1127], ["Ga", 0.1667, 0.3333, 0.1127], ["Ga", 0.3333, 0.6667, 0.1127], ["Ga", 0.3333, 0.1667, 0.1127], ["Ga", 0.5, 0.5, 0.1127], ["Ga", 0.6667, 0.8333, 0.1127], ["Ga", 0.5, 0.0, 0.1127], ["Ga", 0.6667, 0.3333, 0.1127], ["Ga", 0.8333, 0.6667, 0.1127], ["Ga", 0.8333, 0.1667, 0.1127], ["N", 0.1667, 0.6667, 0.1266], ["N", 0.3333, 1.0, 0.1266], ["N", 0.1667, 0.1667, 0.1266], ["N", 0.3333, 0.5, 0.1266], ["N", 0.5, 0.8333, 0.1266], ["N", 0.5, 0.3333, 0.1266], ["N", 0.6667, 0.6667, 0.1266], ["N", 0.8333, 1.0, 0.1266], ["N", 0.6667, 0.1667, 0.1266], ["N", 0.8333, 0.5, 0.1266], ["N", 0.0, 0.8333, 0.1266], ["N", 1.0, 0.3333, 0.1266], ["Ga", 0.1667, 0.6667, 0.169], ["Ga", 0.3333, 1.0, 0.169], ["Ga", 0.1667, 0.1667, 0.169], ["Ga", 0.3333, 0.5, 0.169], ["Ga", 0.5, 0.8333, 0.169], ["Ga", 0.5, 0.3333, 0.169], ["Ga", 0.6667, 0.6667, 0.169], ["Ga", 0.8333, 1.0, 0.169], ["Ga", 0.6667, 0.1667, 0.169], ["Ga", 0.8333, 0.5, 0.169], ["Ga", 0.0, 0.8333, 0.169], ["Ga", 1.0, 0.3333, 0.169], ["N", 0.0, 0.5, 0.1829], ["N", 0.1667, 0.8333, 0.1829], ["N", 0.0, 0.0, 0.1829], ["N", 0.1667, 0.3333, 0.1829], ["N", 0.3333, 0.6667, 0.1829], ["N", 0.3333, 0.1667, 0.1829], ["N", 0.5, 0.5, 0.1829], ["N", 0.6667, 0.8333, 0.1829], ["N", 0.5, 0.0, 0.1829], ["N", 0.6667, 0.3333, 0.1829], ["N", 0.8333, 0.6667, 0.1829], ["N", 0.8333, 0.1667, 0.1829], ["Ga", 0.0, 0.5, 0.2254], ["Ga", 0.1667, 0.8333, 0.2254], ["Ga", 0.0, 0.0, 0.2254], ["Ga", 0.1667, 0.3333, 0.2254], ["Ga", 0.3333, 0.6667, 0.2254], ["Ga", 0.3333, 0.1667, 0.2254], ["Ga", 0.5, 0.5, 0.2254], ["Ga", 0.6667, 0.8333, 0.2254], ["Ga", 0.5, 0.0, 0.2254], ["Ga", 0.6667, 0.3333, 0.2254], ["Ga", 0.8333, 0.6667, 0.2254], ["Ga", 0.8333, 0.1667, 0.2254], ["N", 0.1667, 0.6667, 0.2393], ["N", 0.3333, 1.0, 0.2393], ["N", 0.1667, 0.1667, 0.2393], ["N", 0.3333, 0.5, 0.2393], ["N", 0.5, 0.8333, 0.2393], ["N", 0.5, 0.3333, 0.2393], ["N", 0.6667, 0.6667, 0.2393], ["N", 0.8333, 1.0, 0.2393], ["N", 0.6667, 0.1667, 0.2393], ["N", 0.8333, 0.5, 0.2393], ["N", 0.0, 0.8333, 0.2393], ["N", 1.0, 0.3333, 0.2393], ["H", 0.3333, 1.0, 0.2614], ["H", 0.1667, 0.1667, 0.2614], ["H", 0.3333, 0.5, 0.2614], ["H", 0.5, 0.8333, 0.2614], ["H", 0.6667, 0.6667, 0.2614], ["H", 0.6667, 0.1667, 0.2614], ["H", 0.8333, 0.5, 0.2614], ["H", 0.0, 0.8333, 0.2614], ["H", 1.0, 0.3333, 0.2614], ["O", 0.3422, 0.9573, 0.7472], ["Ti", 0.2654, 0.8876, 0.7111], ["Ti", 0.3539, 0.8715, 0.7785], ["O", 0.4976, 0.5147, 0.6513], ["O", 0.462, 0.2937, 0.6947], ["O", 0.4081, 0.0819, 0.8647], ["O", 0.7876, 0.7437, 0.8495], ["O", 0.6004, 0.5514, 0.7962], ["O", 0.843, 0.1956, 0.7932], ["O", 0.9186, 0.7811, 0.8008], ["O", 0.9457, 0.4943, 0.6501], ["Ti", 0.1232, 0.6596, 0.8309], ["O", 0.8584, 0.5593, 0.9135], ["O", 0.3245, 0.152, 0.9591], ["O", 0.1116, 0.9197, 0.725], ["O", 0.1733, 0.7846, 0.7948], ["O", 0.9374, 0.31, 0.8558], ["O", 0.1457, 0.3138, 0.8084], ["O", 0.2206, 0.8181, 0.9112], ["Ti", 0.8892, 0.9629, 0.9295], ["Ti", 0.5002, 0.835, 0.6681], ["O", 0.8987, 0.0278, 0.6992], ["O", 0.775, 0.2765, 0.8974], ["O", 0.0868, 0.7843, 0.6462], ["Nb", 0.656, 0.5706, 0.8664], ["Ti", 0.3827, 0.6311, 0.861], ["O", 0.963, 0.3129, 0.6941], ["O", 0.9713, 0.0463, 0.8036], ["O", 0.5172, 0.0627, 0.9146], ["Ti", 0.9113, 0.4663, 0.8874], ["O", 0.8687, 0.0276, 0.8558], ["O", 0.1571, 0.8682, 0.9609], ["O", 0.0202, 0.594, 0.9599], ["Ti", 0.4978, 0.4816, 0.764], ["O", 0.114, 0.6984, 0.6992], ["O", 0.428, 0.8457, 0.7058], ["Ti", 0.33, 0.3493, 0.6735], ["O", 0.1192, 0.4766, 0.7374], ["O", 0.6516, 0.2966, 0.6465], ["O", 0.6856, 0.3704, 0.962], ["O", 0.7932, 0.6385, 0.6461], ["O", 0.2199, 0.5699, 0.8398], ["O", 0.814, 0.6627, 0.9612], ["O", 0.6902, 0.4238, 0.8628], ["Ti", 0.6379, 0.3929, 0.7125], ["O", 0.3004, 0.3438, 0.9049], ["O", 0.3533, 0.6554, 0.8983], ["O", 0.4082, 0.759, 0.7622], ["O", 0.521, 0.0027, 0.6502], ["Ti", 0.946, 0.9069, 0.7158], ["O", 0.4657, 0.9806, 0.9628], ["Nb", 0.9927, 0.3347, 0.8167], ["O", 0.1712, 0.0295, 0.7793], ["Ti", 0.465, 0.9572, 0.8443], ["Ti", 0.8309, 0.3216, 0.674], ["O", 0.6458, 0.8133, 0.6466], ["O", 0.9397, 0.8411, 0.9173], ["O", 0.1831, 0.3178, 0.9598], ["Ti", 0.1912, 0.3638, 0.7268], ["O", 0.2618, 0.8315, 0.8509], ["O", 0.6791, 0.8817, 0.9575], ["Ti", 0.0159, 0.558, 0.726], ["Ti", 0.6629, 0.6673, 0.6713], ["Ti", 0.9261, 0.9195, 0.8377], ["O", 0.0872, 0.9504, 0.8554], ["O", 0.9887, 0.6026, 0.8568], ["O", 0.7482, 0.0137, 0.9089], ["O", 0.8506, 0.1923, 0.6489], ["O", 0.8797, 0.7669, 0.6901], ["O", 0.1634, 0.2268, 0.6976], ["O", 0.5472, 0.3248, 0.9113], ["O", 0.1925, 0.3375, 0.6487], ["O", 0.0668, 0.5043, 0.9059], ["O", 0.4798, 0.5393, 0.8538], ["O", 0.0216, 0.1235, 0.9109], ["Ti", 0.9711, 0.709, 0.9399], ["O", 0.0028, 0.053, 0.646], ["Ti", 0.8343, 0.0436, 0.7754], ["O", 0.5949, 0.7628, 0.6967], ["O", 0.7732, 0.1581, 0.961], ["Ti", 0.052, 0.838, 0.772], ["Ti", 0.9579, 0.6633, 0.669], ["O", 0.6531, 0.2335, 0.6969], ["Ti", 0.2257, 0.9486, 0.8774], ["O", 0.2963, 0.35, 0.7595], ["Nb", 0.2031, 0.215, 0.9295], ["Ti", 0.6417, 0.0179, 0.9419], ["Ti", 0.5447, 0.8081, 0.7334], ["Ti", 0.1355, 0.1729, 0.7822], ["O", 0.8499, 0.4842, 0.7027], ["O", 0.6502, 0.6074, 0.9048], ["O", 0.9869, 0.0155, 0.9622], ["Ti", 0.493, 0.1727, 0.6698], ["O", 0.586, 0.3938, 0.7496], ["O", 0.8725, 0.8463, 0.7527], ["O", 0.4737, 0.9881, 0.8063], ["O", 0.6914, 0.968, 0.7468], ["O", 0.3313, 0.0088, 0.6837], ["O", 0.7182, 0.869, 0.7972], ["Nb", 0.6454, 0.478, 0.9374], ["Ti", 0.807, 0.129, 0.876], ["O", 0.3638, 0.2124, 0.6476], ["O", 0.6441, 0.0937, 0.859], ["Ti", 0.7372, 0.7333, 0.7833], ["O", 0.3393, 0.4711, 0.7046], ["O", 0.5184, 0.495, 0.96], ["Ti", 0.9929, 0.1638, 0.6729], ["O", 0.3035, 0.6635, 0.9579], ["O", 0.6441, 0.5495, 0.7], ["O", 0.3557, 0.7074, 0.6487], ["O", 0.5867, 0.664, 0.7509], ["O", 0.2492, 0.0599, 0.91], ["Ti", 0.226, 0.6522, 0.9234], ["O", 0.0132, 0.4998, 0.8043], ["Ti", 0.5806, 0.2073, 0.8896], ["O", 0.9967, 0.6637, 0.7521], ["O", 0.4914, 0.8069, 0.8481], ["O", 0.0151, 0.1567, 0.7538], ["Ti", 0.3195, 0.9938, 0.9408]]}, "structure_after_r2scan": {"lattice_angstrom": [[9.567, 5.524, 0.0], [-9.567, 5.524, 0.0], [0.0, 0.0, 46.092]], "sites_fractional": [["Ga", 0.998, 0.4985, 0.6097], ["Ga", 0.1637, 0.8302, 0.6086], ["Ga", 0.0022, 0.0023, 0.608], ["Ga", 0.1721, 0.3322, 0.6096], ["Ga", 0.3364, 0.6682, 0.6094], ["Ga", 0.3364, 0.1674, 0.6087], ["Ga", 0.5014, 0.4992, 0.6089], ["Ga", 0.6679, 0.8319, 0.6069], ["Ga", 0.5057, 0.9984, 0.6095], ["Ga", 0.6679, 0.3311, 0.6078], ["Ga", 0.8331, 0.6656, 0.6072], ["Ga", 0.8355, 0.1654, 0.6086], ["N", 0.167, 0.6639, 0.5958], ["N", 0.3351, 0.9973, 0.5965], ["N", 0.1715, 0.1673, 0.5943], ["N", 0.3356, 0.5013, 0.5956], ["N", 0.5008, 0.8329, 0.5941], ["N", 0.5024, 0.3343, 0.5945], ["N", 0.6662, 0.6641, 0.594], ["N", 0.8339, 0.9997, 0.5944], ["N", 0.6691, 0.164, 0.5943], ["N", 0.8339, 0.4989, 0.5943], ["N", 0.9997, 0.8344, 0.5945], ["N", 0.005, 0.3346, 0.5959], ["Ga", 0.1667, 0.6658, 0.553], ["Ga", 0.3339, 0.9997, 0.5531], ["Ga", 0.1676, 0.1672, 0.5523], ["Ga", 0.3336, 0.5002, 0.5529], ["Ga", 0.4998, 0.8335, 0.5523], ["Ga", 0.5005, 0.3338, 0.5524], ["Ga", 0.6663, 0.6659, 0.552], ["Ga", 0.8334, 0.0003, 0.5522], ["Ga", 0.6669, 0.1659, 0.5523], ["Ga", 0.8334, 0.4997, 0.5522], ["Ga", 0.9999, 0.8338, 0.5523], ["Ga", 0.0011, 0.3339, 0.5531], ["N", 0.0, 0.5, 0.5385], ["N", 0.1667, 0.8333, 0.5385], ["N", 0.0, 0.0, 0.5385], ["N", 0.1667, 0.3333, 0.5385], ["N", 0.3333, 0.6667, 0.5385], ["N", 0.3333, 0.1667, 0.5385], ["N", 0.5, 0.5, 0.5385], ["N", 0.6667, 0.8333, 0.5385], ["N", 0.5, 0.0, 0.5385], ["N", 0.6667, 0.3333, 0.5385], ["N", 0.8333, 0.6667, 0.5385], ["N", 0.8333, 0.1667, 0.5385], ["Ga", 0.0, 0.5, 0.496], ["Ga", 0.1667, 0.8333, 0.496], ["Ga", 0.0, 0.0, 0.496], ["Ga", 0.1667, 0.3333, 0.496], ["Ga", 0.3333, 0.6667, 0.496], ["Ga", 0.3333, 0.1667, 0.496], ["Ga", 0.5, 0.5, 0.496], ["Ga", 0.6667, 0.8333, 0.496], ["Ga", 0.5, 0.0, 0.496], ["Ga", 0.6667, 0.3333, 0.496], ["Ga", 0.8333, 0.6667, 0.496], ["Ga", 0.8333, 0.1667, 0.496], ["N", 0.1667, 0.6667, 0.4821], ["N", 0.3333, 1.0, 0.4821], ["N", 0.1667, 0.1667, 0.4821], ["N", 0.3333, 0.5, 0.4821], ["N", 0.5, 0.8333, 0.4821], ["N", 0.5, 0.3333, 0.4821], ["N", 0.6667, 0.6667, 0.4821], ["N", 0.8333, 1.0, 0.4821], ["N", 0.6667, 0.1667, 0.4821], ["N", 0.8333, 0.5, 0.4821], ["N", 0.0, 0.8333, 0.4821], ["N", 1.0, 0.3333, 0.4821], ["Ga", 0.1667, 0.6667, 0.4397], ["Ga", 0.3333, 1.0, 0.4397], ["Ga", 0.1667, 0.1667, 0.4397], ["Ga", 0.3333, 0.5, 0.4397], ["Ga", 0.5, 0.8333, 0.4397], ["Ga", 0.5, 0.3333, 0.4397], ["Ga", 0.6667, 0.6667, 0.4397], ["Ga", 0.8333, 1.0, 0.4397], ["Ga", 0.6667, 0.1667, 0.4397], ["Ga", 0.8333, 0.5, 0.4397], ["Ga", 0.0, 0.8333, 0.4397], ["Ga", 1.0, 0.3333, 0.4397], ["N", 0.0, 0.5, 0.4258], ["N", 0.1667, 0.8333, 0.4258], ["N", 0.0, 0.0, 0.4258], ["N", 0.1667, 0.3333, 0.4258], ["N", 0.3333, 0.6667, 0.4258], ["N", 0.3333, 0.1667, 0.4258], ["N", 0.5, 0.5, 0.4258], ["N", 0.6667, 0.8333, 0.4258], ["N", 0.5, 0.0, 0.4258], ["N", 0.6667, 0.3333, 0.4258], ["N", 0.8333, 0.6667, 0.4258], ["N", 0.8333, 0.1667, 0.4258], ["Ga", 0.0, 0.5, 0.3833], ["Ga", 0.1667, 0.8333, 0.3833], ["Ga", 0.0, 0.0, 0.3833], ["Ga", 0.1667, 0.3333, 0.3833], ["Ga", 0.3333, 0.6667, 0.3833], ["Ga", 0.3333, 0.1667, 0.3833], ["Ga", 0.5, 0.5, 0.3833], ["Ga", 0.6667, 0.8333, 0.3833], ["Ga", 0.5, 0.0, 0.3833], ["Ga", 0.6667, 0.3333, 0.3833], ["Ga", 0.8333, 0.6667, 0.3833], ["Ga", 0.8333, 0.1667, 0.3833], ["N", 0.1667, 0.6667, 0.3695], ["N", 0.3333, 1.0, 0.3695], ["N", 0.1667, 0.1667, 0.3695], ["N", 0.3333, 0.5, 0.3695], ["N", 0.5, 0.8333, 0.3695], ["N", 0.5, 0.3333, 0.3695], ["N", 0.6667, 0.6667, 0.3695], ["N", 0.8333, 1.0, 0.3695], ["N", 0.6667, 0.1667, 0.3695], ["N", 0.8333, 0.5, 0.3695], ["N", 0.0, 0.8333, 0.3695], ["N", 1.0, 0.3333, 0.3695], ["H", 0.3333, 1.0, 0.3473], ["H", 0.1667, 0.1667, 0.3473], ["H", 0.3333, 0.5, 0.3473], ["H", 0.5, 0.8333, 0.3473], ["H", 0.6667, 0.6667, 0.3473], ["H", 0.6667, 0.1667, 0.3473], ["H", 0.8333, 0.5, 0.3473], ["H", 0.0, 0.8333, 0.3473], ["H", 1.0, 0.3333, 0.3473], ["Ga", 0.0018, 0.5096, 0.999], ["Ga", 0.1646, 0.8334, 0.0014], ["Ga", 0.9965, 0.9999, 0.0005], ["Ga", 0.1684, 0.3317, 0.9977], ["Ga", 0.3316, 0.6674, 0.9994], ["Ga", 0.3318, 0.166, 0.0001], ["Ga", 0.4995, 0.4988, 0.999], ["Ga", 0.6639, 0.8371, 0.9992], ["Ga", 0.4961, 0.9986, 0.0022], ["Ga", 0.6681, 0.3344, 0.0016], ["Ga", 0.8286, 0.6646, 0.0011], ["Ga", 0.8301, 0.1673, 0.9999], ["N", 0.169, 0.6701, 0.0149], ["N", 0.3304, 0.0006, 0.0149], ["N", 0.165, 0.1654, 0.0138], ["N", 0.3335, 0.4998, 0.0125], ["N", 0.4967, 0.8319, 0.0145], ["N", 0.4985, 0.3328, 0.0138], ["N", 0.6634, 0.6688, 0.013], ["N", 0.8313, 0.0017, 0.0142], ["N", 0.6639, 0.1666, 0.0147], ["N", 0.8339, 0.502, 0.015], ["N", 0.9961, 0.8322, 0.0139], ["N", 0.0016, 0.3377, 0.011], ["Ga", 0.1674, 0.6671, 0.0565], ["Ga", 0.3329, 0.0003, 0.0567], ["Ga", 0.1666, 0.1667, 0.056], ["Ga", 0.3334, 0.5, 0.0554], ["Ga", 0.4994, 0.8325, 0.0564], ["Ga", 0.4996, 0.3333, 0.0562], ["Ga", 0.6659, 0.6671, 0.0559], ["Ga", 0.8328, 0.0, 0.0562], ["Ga", 0.6664, 0.1667, 0.0567], ["Ga", 0.8341, 0.5006, 0.0567], ["Ga", 0.9995, 0.8333, 0.0563], ["Ga", 0.0008, 0.3344, 0.055], ["N", 0.0, 0.5, 0.0702], ["N", 0.1667, 0.8333, 0.0702], ["N", 0.0, 0.0, 0.0702], ["N", 0.1667, 0.3333, 0.0702], ["N", 0.3333, 0.6667, 0.0702], ["N", 0.3333, 0.1667, 0.0702], ["N", 0.5, 0.5, 0.0702], ["N", 0.6667, 0.8333, 0.0702], ["N", 0.5, 0.0, 0.0702], ["N", 0.6667, 0.3333, 0.0702], ["N", 0.8333, 0.6667, 0.0702], ["N", 0.8333, 0.1667, 0.0702], ["Ga", 0.0, 0.5, 0.1127], ["Ga", 0.1667, 0.8333, 0.1127], ["Ga", 0.0, 0.0, 0.1127], ["Ga", 0.1667, 0.3333, 0.1127], ["Ga", 0.3333, 0.6667, 0.1127], ["Ga", 0.3333, 0.1667, 0.1127], ["Ga", 0.5, 0.5, 0.1127], ["Ga", 0.6667, 0.8333, 0.1127], ["Ga", 0.5, 0.0, 0.1127], ["Ga", 0.6667, 0.3333, 0.1127], ["Ga", 0.8333, 0.6667, 0.1127], ["Ga", 0.8333, 0.1667, 0.1127], ["N", 0.1667, 0.6667, 0.1266], ["N", 0.3333, 1.0, 0.1266], ["N", 0.1667, 0.1667, 0.1266], ["N", 0.3333, 0.5, 0.1266], ["N", 0.5, 0.8333, 0.1266], ["N", 0.5, 0.3333, 0.1266], ["N", 0.6667, 0.6667, 0.1266], ["N", 0.8333, 1.0, 0.1266], ["N", 0.6667, 0.1667, 0.1266], ["N", 0.8333, 0.5, 0.1266], ["N", 0.0, 0.8333, 0.1266], ["N", 1.0, 0.3333, 0.1266], ["Ga", 0.1667, 0.6667, 0.169], ["Ga", 0.3333, 1.0, 0.169], ["Ga", 0.1667, 0.1667, 0.169], ["Ga", 0.3333, 0.5, 0.169], ["Ga", 0.5, 0.8333, 0.169], ["Ga", 0.5, 0.3333, 0.169], ["Ga", 0.6667, 0.6667, 0.169], ["Ga", 0.8333, 1.0, 0.169], ["Ga", 0.6667, 0.1667, 0.169], ["Ga", 0.8333, 0.5, 0.169], ["Ga", 0.0, 0.8333, 0.169], ["Ga", 1.0, 0.3333, 0.169], ["N", 0.0, 0.5, 0.1829], ["N", 0.1667, 0.8333, 0.1829], ["N", 0.0, 0.0, 0.1829], ["N", 0.1667, 0.3333, 0.1829], ["N", 0.3333, 0.6667, 0.1829], ["N", 0.3333, 0.1667, 0.1829], ["N", 0.5, 0.5, 0.1829], ["N", 0.6667, 0.8333, 0.1829], ["N", 0.5, 0.0, 0.1829], ["N", 0.6667, 0.3333, 0.1829], ["N", 0.8333, 0.6667, 0.1829], ["N", 0.8333, 0.1667, 0.1829], ["Ga", 0.0, 0.5, 0.2254], ["Ga", 0.1667, 0.8333, 0.2254], ["Ga", 0.0, 0.0, 0.2254], ["Ga", 0.1667, 0.3333, 0.2254], ["Ga", 0.3333, 0.6667, 0.2254], ["Ga", 0.3333, 0.1667, 0.2254], ["Ga", 0.5, 0.5, 0.2254], ["Ga", 0.6667, 0.8333, 0.2254], ["Ga", 0.5, 0.0, 0.2254], ["Ga", 0.6667, 0.3333, 0.2254], ["Ga", 0.8333, 0.6667, 0.2254], ["Ga", 0.8333, 0.1667, 0.2254], ["N", 0.1667, 0.6667, 0.2393], ["N", 0.3333, 1.0, 0.2393], ["N", 0.1667, 0.1667, 0.2393], ["N", 0.3333, 0.5, 0.2393], ["N", 0.5, 0.8333, 0.2393], ["N", 0.5, 0.3333, 0.2393], ["N", 0.6667, 0.6667, 0.2393], ["N", 0.8333, 1.0, 0.2393], ["N", 0.6667, 0.1667, 0.2393], ["N", 0.8333, 0.5, 0.2393], ["N", 0.0, 0.8333, 0.2393], ["N", 1.0, 0.3333, 0.2393], ["H", 0.3333, 1.0, 0.2614], ["H", 0.1667, 0.1667, 0.2614], ["H", 0.3333, 0.5, 0.2614], ["H", 0.5, 0.8333, 0.2614], ["H", 0.6667, 0.6667, 0.2614], ["H", 0.6667, 0.1667, 0.2614], ["H", 0.8333, 0.5, 0.2614], ["H", 0.0, 0.8333, 0.2614], ["H", 1.0, 0.3333, 0.2614], ["O", 0.344, 0.9009, 0.7528], ["Ti", 0.2844, 0.8646, 0.7132], ["Ti", 0.3864, 0.8227, 0.7813], ["O", 0.5046, 0.5004, 0.6502], ["O", 0.4862, 0.2893, 0.694], ["O", 0.4402, 0.0709, 0.8636], ["O", 0.8265, 0.7155, 0.8444], ["O", 0.6387, 0.536, 0.7954], ["O", 0.8798, 0.1714, 0.789], ["O", 0.9579, 0.7554, 0.7912], ["O", 0.9579, 0.4939, 0.6496], ["Ti", 0.1529, 0.6309, 0.8346], ["O", 0.8735, 0.5438, 0.915], ["O", 0.3332, 0.1485, 0.9596], ["O", 0.1397, 0.8991, 0.732], ["O", 0.2119, 0.7505, 0.7988], ["O", 0.9713, 0.2637, 0.8536], ["O", 0.1833, 0.2954, 0.8081], ["O", 0.2596, 0.8231, 0.9122], ["Ti", 0.9331, 0.967, 0.924], ["Ti", 0.5095, 0.8248, 0.6682], ["O", 0.9161, 0.0255, 0.6999], ["O", 0.8113, 0.265, 0.8955], ["O", 0.1094, 0.7899, 0.6469], ["Nb", 0.6866, 0.5523, 0.8634], ["Ti", 0.4191, 0.613, 0.8653], ["O", 0.9846, 0.3159, 0.6926], ["O", 0.0042, 0.0285, 0.8047], ["O", 0.5578, 0.0558, 0.9119], ["Ti", 0.9388, 0.4576, 0.8915], ["O", 0.8865, 0.9883, 0.8597], ["O", 0.1635, 0.8617, 0.961], ["O", 0.0206, 0.5884, 0.9629], ["Ti", 0.5316, 0.4662, 0.7639], ["O", 0.1435, 0.6853, 0.6971], ["O", 0.4462, 0.8302, 0.7075], ["Ti", 0.3369, 0.3226, 0.6737], ["O", 0.1475, 0.4428, 0.7372], ["O", 0.6632, 0.2936, 0.6466], ["O", 0.6974, 0.3674, 0.9626], ["O", 0.8151, 0.6543, 0.6474], ["O", 0.2556, 0.5529, 0.8457], ["O", 0.8176, 0.6587, 0.96], ["O", 0.7091, 0.3978, 0.8626], ["Ti", 0.6683, 0.3903, 0.7106], ["O", 0.3485, 0.3638, 0.9061], ["O", 0.3947, 0.6493, 0.9024], ["O", 0.4309, 0.7085, 0.7623], ["O", 0.525, 0.9931, 0.6504], ["Ti", 0.9889, 0.9257, 0.7179], ["O", 0.4762, 0.9889, 0.962], ["Nb", 0.0208, 0.2997, 0.8147], ["O", 0.215, 0.0107, 0.7853], ["Ti", 0.4926, 0.9348, 0.8459], ["Ti", 0.8504, 0.3219, 0.6727], ["O", 0.653, 0.8088, 0.6465], ["O", 0.9769, 0.8347, 0.915], ["O", 0.1987, 0.3129, 0.9593], ["Ti", 0.2208, 0.333, 0.7294], ["O", 0.2911, 0.8149, 0.8537], ["O", 0.6447, 0.8612, 0.9603], ["Ti", 0.0514, 0.532, 0.7226], ["Ti", 0.6594, 0.6468, 0.6686], ["Ti", 0.9541, 0.9042, 0.8378], ["O", 0.1178, 0.9366, 0.8549], ["O", 0.0146, 0.5799, 0.8598], ["O", 0.7834, 0.0036, 0.9109], ["O", 0.8619, 0.1852, 0.6487], ["O", 0.9402, 0.7819, 0.6942], ["O", 0.179, 0.2001, 0.6973], ["O", 0.571, 0.3094, 0.9115], ["O", 0.1988, 0.3227, 0.6495], ["O", 0.0974, 0.5015, 0.91], ["O", 0.5104, 0.521, 0.8521], ["O", 0.07, 0.1291, 0.9087], ["Ti", 0.979, 0.6985, 0.9409], ["O", 0.0078, 0.0395, 0.6464], ["Ti", 0.8577, 0.0073, 0.7728], ["O", 0.601, 0.7407, 0.6955], ["O", 0.7863, 0.1511, 0.9612], ["Ti", 0.1237, 0.8237, 0.7716], ["Ti", 0.9823, 0.6701, 0.6701], ["O", 0.6759, 0.2267, 0.6959], ["Ti", 0.2584, 0.9428, 0.8771], ["O", 0.3341, 0.3275, 0.7608], ["Nb", 0.2451, 0.2283, 0.9292], ["Ti", 0.6588, 0.0097, 0.9415], ["Ti", 0.5654, 0.7826, 0.7331], ["Ti", 0.173, 0.148, 0.7838], ["O", 0.8761, 0.4799, 0.7028], ["O", 0.6779, 0.5944, 0.9014], ["O", 0.9765, 0.9964, 0.961], ["Ti", 0.5101, 0.1628, 0.6704], ["O", 0.6243, 0.3854, 0.7481], ["O", 0.8794, 0.8588, 0.7501], ["O", 0.505, 0.9502, 0.8075], ["O", 0.6974, 0.9445, 0.749], ["O", 0.3573, 0.0056, 0.6901], ["O", 0.7565, 0.8476, 0.798], ["Nb", 0.6551, 0.4681, 0.9369], ["Ti", 0.8322, 0.1105, 0.8758], ["O", 0.3696, 0.1908, 0.6483], ["O", 0.6742, 0.0766, 0.858], ["Ti", 0.776, 0.7149, 0.7812], ["O", 0.3635, 0.4426, 0.7054], ["O", 0.5258, 0.4831, 0.9592], ["Ti", 0.0053, 0.157, 0.6723], ["O", 0.3113, 0.6619, 0.9598], ["O", 0.6791, 0.5489, 0.6973], ["O", 0.3642, 0.6976, 0.6493], ["O", 0.6226, 0.6452, 0.7496], ["O", 0.2819, 0.0622, 0.909], ["Ti", 0.2612, 0.6546, 0.9235], ["O", 0.0479, 0.4747, 0.8084], ["Ti", 0.61, 0.2001, 0.8879], ["O", 0.0584, 0.6374, 0.751], ["O", 0.5236, 0.7887, 0.8523], ["O", 0.0642, 0.1294, 0.7523], ["Ti", 0.3258, 0.9835, 0.9413]]}, "definitions": "The barrier for holes is the channel's valence edge less the insulator's, and that for electrons is the insulator's conduction edge less the channel's. By our own rule, the glass's valence edge passes over one filled level for every 20 anions, which in oxides usually puts it 0.2 to 0.7 eV under the highest, and with nitrogen can put it further. Its conduction edge passes over up to as many empty levels that are spread over fewer than ten atoms.", "run_times": ["r²SCAN and HSE06 on the channel's crystal (4 atoms): 11 s on 16 vCPUs (Intel Xeon).", "melt, quench and vibrations of the glass with PET-MAD, 6 runs (107 atoms): 1,034 to 2,140 s each on 4 vCPUs (AMD EPYC, Intel Xeon).", "r²SCAN relaxation of the glass in the DFT code, 6 runs (107 atoms): 153 to 2,472 s each on 16 vCPUs (AMD EPYC, Intel Xeon).", "levels of the glass in the DFT code, once with HSE06 and twice with dielectric-dependent PBE0, 6 runs (107 atoms): 268 to 558 s each on 16 vCPUs (AMD EPYC, Intel Xeon).", "melt and quench of the insulator on the channel with PET-MAD, 10 runs (287 atoms): 1,084 to 1,875 s each on 16 vCPUs (AMD EPYC).", "r²SCAN relaxation of the stack in the DFT code, 10 runs (377 atoms): 315 to 702 s each on 16 vCPUs (AMD EPYC, Intel Xeon)."]}